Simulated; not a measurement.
{"formula": "Sr2AgAuSb2", "space_group": "P-6m2", "property": "Bader charges", "method": {"name": "r²SCAN+rVV10, with Bader's analysis of the density", "program": "our DFT code", "known_error": "In our tests on over 100 crystals, our DFT code's and VASP's mean charges of an element differed by 0.01 e in the median, and by about 0.3 e at most, in perchlorates, where our DFT code's match a calculation with all the electrons."}, "notes": ["Sites are numbered by element in the order of the structure's list, and are given only where an element's atoms differ by 0.05 e or more.", "A Bader charge is not an oxidation state: in a salt it's usually smaller, and in an alloy it also counts how the atoms share the space.", "Our own script averages the atoms' charges, and gives any maximum of the density on a bond between two like atoms of a non-metal or metalloid to those atoms.", "Electrons between the atoms, as in an electride, count as an atom's unless the density has a maximum there.", "The values leave out spin–orbit coupling."], "values": {"mean_charges_e": {"Sr": 1.45, "Ag": -0.4, "Au": -0.88, "Sb": -0.81}, "charges_of_unlike_sites_e": {"Sb1": -0.6, "Sb2": -1.01}, "mean_basin_volumes_Å3": {"Sr": 19.8, "Ag": 25.8, "Au": 29.9, "Sb": 35.9}}, "structure": {"cell": {"a": 4.728, "c": 8.628}, "sites": [["Sr", "2g", 0, 0, 0.251], ["Ag", "1c", "1/3", "2/3", 0], ["Au", "1f", "2/3", "1/3", 0.5], ["Sb", "1d", "1/3", "2/3", 0.5], ["Sb", "1e", "2/3", "1/3", 0]], "relaxed_in": "r²SCAN+rVV10", "starting_structure": "a calculated one from the Open Quantum Materials Database"}, "ground_state": {"method": "r²SCAN+rVV10", "program": "our DFT code", "energy_above_hull_meV_per_atom": 1, "magnetic_order": "none"}, "run_times": {"this_property": ["Our DFT code, r²SCAN+rVV10 single point with Bader charges (6 atoms, 726 k-points): 24 s on 4 vCPUs (AMD EPYC)."]}}